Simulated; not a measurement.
{"formula": "Cr3NiIr4", "space_group": "I4/mmm", "property": "electric field gradients and quadrupole couplings", "method": {"name": "r²SCAN", "program": "our DFT code", "known_error": "These runs use our DFT code's usual PAW data, as the ground state did."}, "notes": ["The gradients are for atoms at rest. Vzz is the tensor's principal value of largest size. A coupling is the size of eQVzz/h, for the isotope's tabulated quadrupole moment Q (Stone, IAEA, INDC(NDS)-0833, 2021). A site's number counts its element's sites in the structure's order.", "Spin–orbit coupling is left out, which can move the gradients at and beside Ir. In our tests it moved some heavy elements' by next to nothing, and Bi's in Bi₂Se₃ by over half.", "The gradients are those of the magnetic state, whose order, uneven filling of the orbitals or slight distortion can give a site a gradient or an asymmetry that the structure's symmetry forbids. Where it makes a site's atoms differ, the largest is given. An NQR line leaves out the hyperfine field of that order, which would split it.", "The remaining notes are on the crystal's structure and ground state.", "r²SCAN puts the magnetic metals Cr, Fe and Co too low in energy beside many of their compounds, so one that has been made can seem unstable, most of all where that element is among its competing phases.", "r²SCAN can give a metal moments that are too large, or that the real one lacks, and can choose the wrong order.", "r²SCAN's large moments on Cr made several metals' volumes over 5% too large in our tests."], "caution": "Some of these results are doubtful; see the notes after them.", "structure": {"cell": {"a": 3.8, "c": 14.676}, "sites": [["Cr", "2a", 0, 0, 0], ["Cr", "4e", 0, 0, 0.2507], ["Ni", "2b", 0, 0, 0.5], ["Ir", "8g", 0, 0.5, 0.1227]], "relaxed_in": "r²SCAN", "starting_structure": "a calculated one from the Alexandria database"}, "values": {"sites": {"Cr1": {"Vzz_1e21_V_per_m2": -1.78, "asymmetry": 0.0, "isotope": "53Cr", "quadrupole_coupling_size_MHz": 6.44, "highest_NQR_line_MHz": 3.22}, "Cr2": {"Vzz_1e21_V_per_m2": -1.58, "asymmetry": 0.0, "isotope": "53Cr", "quadrupole_coupling_size_MHz": 5.75, "highest_NQR_line_MHz": 2.87}, "Ni": {"Vzz_1e21_V_per_m2": -0.88, "asymmetry": 0.0, "isotope": "61Ni", "quadrupole_coupling_size_MHz": 3.47, "highest_NQR_line_MHz": 1.73}, "Ir": {"Vzz_1e21_V_per_m2": 9.11, "asymmetry": 0.03, "Vzz_axis": "along c", "isotope": "191Ir", "quadrupole_coupling_size_MHz": 180, "highest_NQR_line_MHz": 89.9}}}, "ground_state": {"method": "r²SCAN", "program": "our DFT code", "energy_above_hull_meV_per_atom": 26, "magnetic_order": "antiferromagnetic"}, "notes_on_the_results": {"notes": ["By Löwdin's projections in our DFT code, Ir's d orbitals hold 7.95 electrons, and dxy + dx²−y² − (dxz + dyz)/2 − dz² is −0.09, with z along the axis of Vzz. These counts move charge from anions to cations, so they compare only between sites with like neighbours, and to about 0.03 electron. A positive imbalance makes Vzz more positive, but uneven p orbitals, which aren't counted, often outweigh it.", "The gradient at Ir is less sure than the known error says.", "The gradient at Ni is less sure than the known error says. In our repeats of gradients over 0.3 × 10²¹ V/m² that passed our other checks, our DFT code's and VASP's sizes differed by over a quarter at 17 of 48 sites of Ni, against 4% of the sites of most other elements.", "At Cr1, Cr2 and Ni, a coarser mesh of k-points may change the gradient by up to a quarter, or by 0.04 × 10²¹ V/m² where it is small."]}, "run_times": {"this_property": ["Our DFT code, r²SCAN single point with electric field gradients (16 atoms, 864 k-points, spin-polarised): 56 s on 16 vCPUs (Intel Xeon).", "Our DFT code, r²SCAN single point with electric field gradients on a coarser k-mesh as a check (16 atoms, 400 k-points, spin-polarised): 3.2 min on 4 vCPUs (Intel Xeon).", "Our DFT code, r²SCAN single point (16 atoms, 400 k-points, spin-polarised): 40 s on 16 vCPUs (AMD EPYC).", "Together these used 38 vCPU-minutes."]}}